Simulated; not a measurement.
{"formula": "La2CuZn4Ga3", "space_group": "P-4m2", "property": "optical response and colour of a metal", "method": {"name": "r²SCAN", "program": "dft", "known_error": "In our tests on 21 metals, its reflectance near 633 nm missed the measured one by 4 percentage points in the median, but by 19 to 28 in copper, TiN and AuAl₂, and in an earlier test by 38 in VN."}, "notes": ["The spectrum is that of independent particles, without local fields or spin–orbit coupling. The free electrons' damping isn't calculated, but taken as 0.1 eV. The transitions between bands are smeared by 0.1 eV, and their lifetimes, which would smooth peaks and dips, are left out.", "A reflectance is a flat surface's at normal incidence, and the colour is that of its mirror reflection in daylight. They and ε are means over polarisations. The film is free-standing and has that mean ε, and the sunlight is AM1.5G. The sphere is far smaller than the wavelength, and a value for a range is a mean over photon energy.", "r²SCAN misplaces the f levels of La, so the transitions from or to them are unreliable.", "The lowest plasmon is taken as the first energy at which ε₁ rises through zero with an ε₂ under 2, or under 5 if that zero is sharp. The strongest peak of energy loss can lie far higher. Over 8 eV ε₁ often grazes zero, so the plasmon can be many eV wide, and another zero could have counted. Its energy hasn't been tested against measurement."], "values": {"unscreened_plasma_energy_of_free_electrons_eV": 4.58, "least_unscreened_plasma_energy_over_polarisations_eV": 4.37, "polarisation_of_plasmon_and_onset": "none, as they are those of the mean ε", "lowest_plasmon_eV": 13.15, "interband_onset_eV": null, "reflectance_percent": {"450 nm": 52, "550 nm": 54, "633 nm": 53, "650 nm": 53}, "permittivity_at_633_nm": {"ε1": 0.58, "ε2": 19}, "interband_ε2": {"0.5 eV": 79, "0.75 eV": 38, "1 eV": 27, "1.25 eV": 23, "1.5 eV": 20, "2 eV": 19, "3 eV": 13, "5 eV": 8.4}, "colour_CIELAB": {"L*": 78, "a*": -1, "b*": 2, "C*": 2}, "sunlight_absorbed_by_an_opaque_piece_percent": 40, "daylight_through_a_10_nm_film_percent": 23, "width_of_hyperbolic_range_eV": 0.0, "absorption_of_a_small_sphere_in_water_um2_per_um3": {"400 to 700 nm": 16, "700 to 1350 nm": 6.1}, "mean_interband_ε2_from_800_to_2500_nm": 33}, "structure": {"cell": {"a": 4.298, "c": 10.372}, "sites": [["La", "2g", 0, 0.5, 0.2473], ["Cu", "1a", 0, 0, 0], ["Zn", "1c", 0.5, 0.5, 0.5], ["Zn", "1d", 0, 0, 0.5], ["Zn", "2g", 0, 0.5, 0.8758], ["Ga", "1b", 0.5, 0.5, 0], ["Ga", "2g", 0, 0.5, 0.6358]], "relaxed_in": "r²SCAN", "starting_structure": "a calculated one from the Alexandria database"}, "ground_state": {"method": "r²SCAN", "program": "dft", "energy_above_hull_meV_per_atom": 32, "magnetic_order": "none"}, "notes_on_the_results": {"notes": ["The free electrons' plasma energy is 4.58 eV (4.7 across c and 4.4 along c). The mean ε₁ first rises through zero at 1.84 eV, but with an ε₂ of 18 that is too damped to count as a plasmon. The lowest zero that is sharp, or has little loss, is the plasmon at 13.15 eV.", "The mean ε₂ of the transitions between bands is already over 1 at 0.3 eV, the lowest energy that is looked at, so no onset is given. A clear window, in which it stays under 1 just above the plasmon, is looked for only where the plasmon lies under 5 eV.", "At 633 nm, by axis, ε is 2.1 + 22i across c and −2.5 + 15i along c.", "The absorption of a small sphere of it in water has no strong, clear peak between 0.5 and 5 eV, but rises to 63 μm² per μm³ by 5 eV. The sphere's plasmon needs ε₁ near −3.5 and a small ε₂.", "From 2.72 eV to 3.17 eV, ε₁ is negative for one polarisation and positive for another, and that is the widest of several such stretches. But to count as hyperbolic it has to be larger in size than ε₂ in both, and no such range is 0.05 eV wide. Within that stretch it comes nearest at 2.96 eV, where ε is −4.0 + 13i across c and 1.9 + 13i along c."]}, "run_times": {"this_property": ["r²SCAN single point with independent-particle optics (10 atoms, 294 k-points, 147-point k-mesh for the optics, 146 bands, k·p interpolation between the k-points): 1.7 min on 4 vCPUs (AMD EPYC)."]}}